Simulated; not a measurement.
{"formula": "Ca2Y3Mg2", "space_group": "Cmmm", "property": "plasma frequency and Fermi velocity", "method": {"name": "r²SCAN", "program": "The DFT code and BoltzTraP2 26.3.1", "known_error": "In our tests on 28 metals, its plasma frequencies missed the measured ones by 13% in the median and were mostly too high, most of all in the magnets Fe and FeSn, at 1.7 and 2.6 times the measured."}, "notes": ["BoltzTraP2 interpolated the bands from 1082 irreducible k-points. The sums over the Fermi surface are at 300 K, without spin–orbit coupling. The plasma frequency is Drude's, unscreened. All electrons are taken to have one mean free path λ, which isn't calculated. Correlations that make electrons heavier are left out.", "These are the figures of the magnetic order that is given, and can change much with that order."], "caution": "The crystal's structure or ground state is in some doubt; see the notes after the results.", "structure": {"cell": {"a": 3.841, "b": 32.317, "c": 3.721}, "sites": [["Ca", "4i", 0, 0.1987, 0], ["Y", "2c", 0.5, 0, 0.5], ["Y", "4i", 0, 0.0738, 0], ["Mg", "4j", 0, 0.3668, 0.5]], "relaxed_in": "r²SCAN", "starting_structure": "a calculated one from the Alexandria database"}, "values": {"plasma_frequency_eV": 2.56, "rms_fermi_velocity_1e5_m_per_s": 2.75, "resistivity_times_mean_free_path_1e-16_ohm_m2": 22.2, "lowest_plasma_frequency_eV": 1.56, "highest_plasma_frequency_eV": 3.09, "resistivity_times_mean_free_path_along_best_axis_1e-16_ohm_m2": 16.1, "resistivity_times_mean_free_path_along_worst_axis_1e-16_ohm_m2": 48.6, "spin_polarisation_of_current_percent": -1}, "ground_state": {"method": "r²SCAN", "program": "dft", "energy_above_hull_meV_per_atom": 78, "magnetic_order": "ferromagnetic", "kind_of_order_is_decided_in_this_method": false}, "notes_on_the_results": {"notes": ["The plasma frequency is 3.09 eV along a, 2.77 along c and 1.56 along b, with a root mean square of 2.56.", "The resistivity times λ is 16.1 × 10⁻¹⁶ Ω m² along a, 19.1 along c and 48.6 along b, with a harmonic mean of 22.2.", "The mean plasma frequency is 1.80 eV for the majority spin and 1.82 eV for the minority spin, which add in squares. In these sums the two spins have 0.62 and 0.48 states per eV and atom, with root-mean-square velocities of 2.58 and 2.96 × 10⁵ m/s. With one relaxation time, the current's spin polarisation is 1%, in favour of the minority spin.", "The remaining notes are on the crystal's structure and ground state.", "The magnetic order is undecided, since the lowest states are too close to rank with confidence. DFT often gives a metal weak moments that the real one lacks, so this one's may not be real."]}, "run_times": {"this_property": ["r²SCAN single point with band energies, 7 runs (7 atoms, 400 k-points, spin-polarised): from 26 s (bands at 189 k-points) to 47 s (bands at 1,082 k-points) on 16 vCPUs (AMD EPYC), summing to 4.2 min.", "BoltzTraP2, band interpolation and Boltzmann transport, 4 runs (7 atoms): from 4 s (14 bands, 75 irreducible k-points) to 9 s (15 bands, 1,082 irreducible k-points) on 4 vCPUs (AMD EPYC), summing to 22 s.", "Together these used 69 vCPU-minutes."]}}